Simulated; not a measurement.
{"formula": "Mg3MoN4", "space_group": "Pmn2_1", "property": "large polarons", "method": {"name": "r²SCAN, by Fröhlich's model and Feynman's solution of it, from the band masses, the Born charges and the vibrations at Γ", "program": "dft", "known_error": "In our tests on six simple semiconductors and halides, the electrons' coupling lay within 20% of the value that follows from measurements in five (listed by Devreese, arXiv:cond-mat/0004497) and was half of it in CuCl (whose measured phonon we took from memory), and holes, edges of d or f bands and compounds of Pb, Bi or Po weren't tested."}, "notes": ["Masses are in electron masses, at the polar phonons' energy from each band edge, and α is the Fröhlich coupling. The model leaves out short-range forces, which can trap a carrier whatever its α.", "Here k is in the reciprocal vectors of the cell that is given.", "The remaining notes are on the crystal's structure and ground state.", "The gap in r²SCAN is typically 20 to 30% too narrow, by our tests."], "caution": "The crystal's structure or ground state is in some doubt; see the notes after the results.", "values": {"electron_frohlich_coupling": null, "electron_polaron_binding_meV": null, "electron_polaron_mass_m_e": null, "hole_frohlich_coupling": null, "hole_polaron_binding_meV": null, "hole_polaron_mass_m_e": null, "mean_longitudinal_polar_phonon_meV": 85}, "structure": {"cell": {"a": 6.727, "b": 5.816, "c": 5.227}, "sites": [["Mg", "2a", 0, 0.1612, 0], ["Mg", "4b", 0.2476, 0.3309, 0.4993], ["Mo", "2a", 0, 0.8293, 0.4905], ["N", "2a", 0, 0.1351, 0.5967], ["N", "2a", 0, 0.8266, 0.1379], ["N", "4b", 0.2306, 0.6774, 0.5974]], "relaxed_in": "r²SCAN", "starting_structure": "a calculated one from the Materials Project"}, "ground_state": {"method": "r²SCAN", "program": "dft", "energy_above_hull_meV_per_atom": 0, "magnetic_order": "none"}, "notes_on_the_results": {"notes": ["ε∞ is 4.88 and ε₀ is 9.64, and 1/ε∞ − 1/ε₀, as a mean over directions, is 0.101. The longitudinal polar modes that screen most lie between 47 and 108 meV.", "Electrons, at the zone-boundary point k = (0.5, 0, 0.5): the conductivity mass is 2.7, and α uses ⟨√m⟩² = 3.4, over 2 bands. Summed over the polar modes, α is 2.38, and with a mean phonon of 85 meV the length √(ħ/2mω) is 3.6 Å. The polaron is bound by 209 meV, and its mass is 4.9. With the band's anisotropy, the coupling is taken to add to the polaron's mass as α = 2.88 would in a round band. The bands' mixing, which is left out, would make the polaron heavier. By direction and band, the masses run from about 1.3 to 17 or more, so one mass stands for them only roughly. So heavy a carrier, with so short a length, may really be a small polaron, which this model doesn't describe. None of these numbers for the electrons counts as a value, since in r²SCAN another valley, or a flat stretch of the band, lies within 0.05 eV of their edge, and the model leaves that out.", "Holes, at a point near k = (0, 0, 0.38): the conductivity mass is 2.0, and α uses ⟨√m⟩² = 2.3. Summed over the polar modes, α is 1.95, and with a mean phonon of 85 meV the length √(ħ/2mω) is 4.5 Å. That is only a few atomic spacings, so the model's values are rough. The polaron is bound by 170 meV, and its mass is 2.9. None of these numbers for the holes counts as a value, since in r²SCAN another valley, or a flat stretch of the band, lies within 0.05 eV of their edge, and the model leaves that out.", "The remaining notes are on the crystal's structure and ground state.", "Learned potentials relaxed some other structures of this formula and put them higher, and DFT didn't calculate them, so one may still be lower."]}, "run_times": {"this_property": ["r²SCAN DFPT Γ-point phonons, permittivity and Born charges with their ground state (16 atoms, 48 k-points, 192-point k-mesh for the field's response in a reduced basis): 3.6 min on 16 vCPUs (AMD EPYC).", "r²SCAN single point with band energies, 8 runs (16 atoms, 48 k-points): from 5 s (bands at 1 k-point) to 33 s (bands at 56 k-points) on 4 vCPUs, summing to 91 s.", "r²SCAN single point with band energies (16 atoms, 48 k-points, bands at 106 k-points): 32 s on 16 vCPUs (Intel Xeon).", "Together these used 73 vCPU-minutes."]}}